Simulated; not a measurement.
{"formula": "NaCaSiO3(OH)", "space_group": "P2_1", "property": "Seebeck coefficient against doping and temperature", "of": {"carriers": "holes"}, "method": {"name": "Boltzmann equation at a constant relaxation time, on r²SCAN's bands with spin–orbit coupling", "program": "The DFT code and BoltzTraP2 26.3.1", "known_error": "In our only tests with gaps over 1 eV in r²SCAN, on three oxides and TiCoSb, whose gaps reach 2.2 eV, it fell short of all 14 measured coefficients, typically by a third."}, "notes": ["BoltzTraP2 interpolated the bands from 178 k-points that symmetry leaves distinct, and misses further points near the edges by about 1 meV.", "Each mass is that of one parabolic band with as many holes and the same conductivity or Seebeck coefficient.", "The values without an axis are for grains of all orientations side by side. In so low a symmetry the axes are the conductivity's principal ones, which are found anew at each doping and temperature.", "While one sign of carrier conducts, the coefficient depends on how the relaxation time changes with energy, and not on its length. The second set of values has scattering in proportion to the density of states, which in doped crystals missed measurements by more, nearly always falling short, and sometimes had the wrong sign.", "Doping only moves the Fermi level in the static crystal's bands, which is crude at 10²¹ per cm³. Phonon drag and polarons are left out, and whether the crystal can be so doped or so heated isn't calculated.", "The remaining notes are on the crystal's structure and ground state.", "The gap in r²SCAN is typically 20 to 30% too narrow, by our tests."], "caution": "Some of these results are doubtful; see the notes after them.", "values": {"net_doping_per_cm3": [1e+18, 1e+19, 1e+20, 1e+21], "seebeck_coefficient_microvolt_per_K": {"300 K": [759, 561, 363, 172], "600 K": [822, 623, 425, 227], "900 K": [851, 652, 454, 255]}, "seebeck_coefficient_with_scattering_by_density_of_states_microvolt_per_K": {"300 K": [711, 512, 314, 122], "600 K": [779, 580, 382, 186], "900 K": [823, 624, 426, 229]}, "seebeck_coefficient_by_axis_microvolt_per_K": {"best conducting": {"300 K": [766, 567, 369, 176], "600 K": [821, 623, 424, 226], "900 K": [844, 646, 447, 247]}, "second": {"300 K": [736, 538, 340, 149], "600 K": [798, 600, 402, 204], "900 K": [830, 631, 433, 234]}, "third": {"300 K": [794, 595, 398, 208], "600 K": [861, 663, 465, 266], "900 K": [894, 696, 497, 299]}}, "conductivity_over_relaxation_time_1e18_per_ohm_m_s": {"300 K": [0.0046, 0.046, 0.47, 4.6], "600 K": [0.0035, 0.035, 0.35, 3.3], "900 K": [0.0026, 0.026, 0.26, 2.5]}, "conductivity_over_relaxation_time_by_axis_1e18_per_ohm_m_s": {"best conducting": {"300 K": [0.0075, 0.075, 0.75, 7.6], "600 K": [0.0058, 0.058, 0.58, 5.5], "900 K": [0.0042, 0.042, 0.42, 4.0]}, "second": {"300 K": [0.0047, 0.047, 0.47, 4.2], "600 K": [0.003, 0.03, 0.29, 2.7], "900 K": [0.002, 0.02, 0.2, 1.8]}, "third": {"300 K": [0.0017, 0.017, 0.18, 1.9], "600 K": [0.0018, 0.018, 0.18, 1.8], "900 K": [0.0016, 0.016, 0.16, 1.6]}}, "fermi_level_below_the_valence_band_top_eV": {"300 K": [-0.17, -0.11, -0.05, 0.03], "600 K": [-0.39, -0.27, -0.15, -0.03], "900 K": [-0.64, -0.46, -0.28, -0.09]}, "conductivity_mass_in_electron_masses": {"300 K": [6.1, 6.1, 6.1, 6.2], "600 K": [8.0, 8.0, 8.0, 8.4], "900 K": [11, 11, 11, 11]}, "seebeck_mass_in_electron_masses": {"300 K": [7.8, 7.8, 7.8, 7.5], "600 K": [6.3, 6.3, 6.3, 6.0], "900 K": [5.3, 5.3, 5.3, 5.1]}, "highest_power_factor_over_relaxation_time_1e10_W_per_m_K2_s": {"300 K": 14, "600 K": 17, "900 K": 16}, "doping_at_that_power_factor_per_cm3": {"300 K": 1e+21, "600 K": 1e+21, "900 K": 1e+21}, "seebeck_coefficient_at_that_power_factor_microvolt_per_K": {"300 K": 172, "600 K": 227, "900 K": 255}, "gap_of_these_bands_eV": 5.24}, "structure": {"cell": {"a": 5.4, "b": 7.033, "c": 5.453, "beta": 116.46}, "sites": [["Na", "2a", 0.1376, 0, 0.2572], ["Ca", "2a", 0.504, 0.2516, -0.007], ["H", "2a", 0.4603, 0.268, 0.4639], ["Si", "2a", 0.1566, 0.5116, 0.3737], ["O", "2a", 0.1755, 0.0024, 0.802], ["O", "2a", 0.2651, 0.5047, 0.7032], ["O", "2a", 0.2885, 0.6928, 0.2884], ["O", "2a", 0.2888, 0.315, 0.2948]], "relaxed_in": "r²SCAN", "starting_structure": "a measured one from the Crystallography Open Database"}, "ground_state": {"method": "r²SCAN", "program": "dft", "energy_above_hull_meV_per_atom": 0, "magnetic_order": "none"}, "notes_on_the_results": {"notes": ["The holes are so heavy that they may hop rather than move in bands, which the calculation assumes.", "The bands have a gap of 5.24 eV, against a gap of 5.24 eV without spin–orbit coupling.", "Within 0.3 eV of their top, the valence bands have maxima at Γ (one valley), at the zone-boundary point k = (0, 0.5, 0) (one valley, 0.03 eV lower), at the zone-boundary point k = (0.5, 0, 0) (one valley, 0.06 eV lower), at a point near k = (0.38, 0, −0.1) (2 valleys, 0.15 eV lower) and further off at other points. Here k is in the reciprocal axes of the conventional cell. Valleys with a barrier of under 15 meV between them count as one.", "The highest power factor is sought among the dopings of 10¹⁷ to 10²¹ per cm³ that give the coefficient the carriers' own sign, and leave the Fermi level within 0.5 eV of the gap. At 300, 600 and 900 K it is still rising at one of those limits."]}, "run_times": {"this_property": ["r²SCAN+SOC single point with band energies, 3 runs (16 atoms, 48 k-points): from 22 s (bands at 42 k-points) to 30 s (bands at 92 k-points) on 16 vCPUs (AMD EPYC), summing to 79 s.", "BoltzTraP2, band interpolation and Boltzmann transport (16 atoms, 20 bands, 178 irreducible k-points): 12 s on 4 vCPUs (AMD EPYC).", "BoltzTraP2, band interpolation and search for valleys (16 atoms, 20 bands, 178 irreducible k-points): 5 s on 4 vCPUs (AMD EPYC).", "Together these used 22 vCPU-minutes."]}}